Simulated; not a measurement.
{"formula": "Mn5Ga2Si", "space_group": "I4/mmm", "property": "plasma frequency and Fermi velocity", "method": {"name": "r²SCAN", "program": "The DFT code and BoltzTraP2 26.3.1", "known_error": "In our tests on 28 metals, its plasma frequencies missed the measured ones by 13% in the median and were mostly too high, most of all in the magnets Fe and FeSn, at 1.7 and 2.6 times the measured."}, "notes": ["BoltzTraP2 interpolated the bands from 180 irreducible k-points. The sums over the Fermi surface are at 300 K, without spin–orbit coupling. The plasma frequency is Drude's, unscreened. All electrons are taken to have one mean free path λ, which isn't calculated. Correlations that make electrons heavier are left out.", "These are the figures of the magnetic order that is given, and can change much with that order.", "The remaining notes are on the crystal's structure and ground state.", "r²SCAN can give a metal moments that are too large, or that the real one lacks, and can choose the wrong order.", "r²SCAN's large moments on Mn made several metals' volumes over 5% too large in our tests."], "caution": "The crystal's structure or ground state is in some doubt; see the notes after the results.", "structure": {"cell": {"a": 3.744, "c": 14.625}, "sites": [["Mn", "2a", 0, 0, 0], ["Mn", "8g", 0, 0.5, 0.1214], ["Ga", "4e", 0, 0, 0.2485], ["Si", "2b", 0, 0, 0.5]], "relaxed_in": "r²SCAN", "starting_structure": "a calculated one from the Alexandria database"}, "values": {"plasma_frequency_eV": 4.25, "rms_fermi_velocity_1e5_m_per_s": 4.49, "resistivity_times_mean_free_path_1e-16_ohm_m2": 13.0, "lowest_plasma_frequency_eV": 3.92, "highest_plasma_frequency_eV": 4.84, "resistivity_times_mean_free_path_along_best_axis_1e-16_ohm_m2": 11.3, "resistivity_times_mean_free_path_along_worst_axis_1e-16_ohm_m2": 14.0, "spin_polarisation_of_current_percent": 7}, "ground_state": {"method": "r²SCAN", "program": "dft", "energy_above_hull_meV_per_atom": 48, "magnetic_order": "ferrimagnetic", "kind_of_order_is_decided_in_this_method": false}, "notes_on_the_results": {"notes": ["The plasma frequency is 3.92 eV in the ab plane and 4.84 along c, with a root mean square of 4.25.", "The resistivity times λ is 14.0 × 10⁻¹⁶ Ω m² in the ab plane and 11.3 along c, with a harmonic mean of 13.0.", "The mean plasma frequency is 3.11 eV for the majority spin and 2.89 eV for the minority spin, which add in squares. In these sums the two spins have 0.17 and 0.27 states per eV and atom, with root-mean-square velocities of 5.22 and 3.93 × 10⁵ m/s. With one relaxation time, the current's spin polarisation is 7%, in favour of the majority spin.", "The remaining notes are on the crystal's structure and ground state.", "The magnetic order is undecided, since the lowest states are too close to rank with confidence."]}, "run_times": {"this_property": ["r²SCAN single point with band energies, 3 runs (8 atoms, 800 k-points, spin-polarised): from 11 s (bands at 87 k-points) to 19 s (bands at 320 k-points) on 16 vCPUs (AMD EPYC), summing to 41 s.", "BoltzTraP2, band interpolation and Boltzmann transport, 2 runs (8 atoms, 11 bands): 9 s (87 irreducible k-points) and 9 s (180 irreducible k-points) on 4 vCPUs (AMD EPYC).", "Together these used 12 vCPU-minutes."]}}